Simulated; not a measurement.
{"formula": "AcMoO3", "space_group": "Imma", "property": "Bader charges", "method": {"name": "r²SCAN+U (U = 2.7 eV on Mo), with Bader's analysis of the density", "program": "our DFT code", "known_error": "In our tests on over 100 crystals, our DFT code's and VASP's mean charges of an element differed by 0.01 e in the median, and by about 0.3 e at most, in perchlorates, where our DFT code's match a calculation with all the electrons."}, "notes": ["A Bader charge is not an oxidation state: in a salt it's usually smaller, and in an alloy it also counts how the atoms share the space.", "Our own script averages the atoms' charges, and gives any maximum of the density on a bond between two like atoms of a non-metal or metalloid to those atoms.", "The values leave out spin–orbit coupling.", "The remaining notes are on the crystal's structure and ground state.", "The gap in r²SCAN+U may be too narrow, but a U on Mo or W can also open a gap in a crystal that is really a metal.", "r²SCAN+U can choose the wrong magnetic order, or give one to a crystal that really has none."], "values": {"mean_charges_e": {"Ac": 2.26, "Mo": 1.92, "O": -1.39}, "mean_basin_volumes_Å3": {"Ac": 20.9, "Mo": 11.8, "O": 12.5}}, "structure": {"cell": {"a": 5.772, "b": 8.23, "c": 5.904}, "sites": [["Ac", "4e", 0, 0.25, 0.4894], ["Mo", "4a", 0, 0, 0], ["O", "4e", 0, 0.25, 0.9109], ["O", "8g", 0.25, 0.0524, 0.25]], "relaxed_in": "r²SCAN+U (U = 2.7 eV on Mo)", "starting_structure": "a calculated one from the Alexandria database"}, "ground_state": {"method": "r²SCAN+U", "program": "our DFT code", "energy_above_hull_meV_per_atom": 9, "magnetic_order": "antiferromagnetic"}, "notes_on_the_results": {"notes": ["The remaining notes are on the crystal's structure and ground state.", "The crystal lies 9 meV per atom above another structure of this formula, one built by analogy in space group Pnma."]}, "run_times": {"this_property": ["Our DFT code, r²SCAN+U single point with Bader charges (10 atoms, 300 k-points, spin-polarised): 22 s on 16 vCPUs (Intel Xeon)."]}}